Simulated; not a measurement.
{"material": "ZrOs on AlN(0001)", "family": "contacts to nitride semiconductors", "design": {"semiconductor": "AlN", "face": "(0001)", "contact": "ZrOs"}, "name": "ZrOs on AlN(0001)", "semiconductor": "AlN", "semiconductor_face": "(0001)", "contact": "ZrOs", "contact_structure": "relaxed from COD 1523503", "contact_space_group": "Pm-3m", "spin": "none, so any magnetic order is left out", "terminating_element": null, "segregated_element": null, "method": "Periodic cells of alternating semiconductor and contact, each with two interfaces and its own orientation of the contact, which takes the strain. The learned potential PET-MAD chose each cell's endings and arrangement. Our DFT code then relaxed all but the semiconductor's middle in r²SCAN (PAW, 480 eV). A barrier joins r²SCAN's Fermi level to the bulk's HSE06 band edges through the electrostatic potential in that middle, with spin–orbit coupling in the valence edge. It is the named face's, and the interface energy is the mean of that face's and the opposite one's. The interface energy is against the bulk semiconductor and the strained contact, whose strain energy is the learned potential's, at the chemical potentials given, which are in the middle of any range that is left free, and against the pure element for any added atoms. That with no reservoir has each cell at the potentials that favour it least, of those that the two crystals allow. A relaxation has settled once its forces are under 0.12 eV/Å and the next step promises under 0.03 eV, or once they are under 0.35 eV/Å and two steps have gained under 0.03 eV.", "check_against_measurements": {"summary": "This method failed its comparison with measurements on such contacts. Against published electron barriers of 13 contacts on GaN and AlN, it was 1.16 eV off (root mean square), though studies of n-type and p-type layers differ by more than that among themselves. Within one study, the difference between two contacts was 1.00 eV off, which is worse than the 0.42 eV of predicting none. AlGaN₂, BN, most compounds and interface energies are unchecked. That comparison came before the search was made to favour stoichiometric faces, and a rerun of most of its cases was still worse than predicting none. The calculated gaps of GaN and AlN are 3.15 and 5.61 eV, against a measured 3.43 (Liu et al., MRS Proceedings) and 6.02 (Physical Review B 82, 075208, 2010). So these values are this method's, and aren't known to be a real contact's.", "properties": {}}, "notes": ["on this polar face the barrier is rough, as the potential's slope in the semiconductor's middle is followed in a straight line to the face", "every interface is clean and at 0 K; the search lets the outer 3 to 4 Å of each crystal mix, which for a reactive metal can take up most or all of the contact, as that may be only 11 Å thick", "the search is short and can miss the lowest arrangement, and the barriers have no image lowering or band bending", "the k-mesh is shifted to leave out the zone's centre, so states at a band's very edge aren't sampled; a negative barrier means that the Fermi level lies in the band, and its size is rough", "VASP supplied the band edges' small steps from the k-mesh to the true extrema, and the spin–orbit shift", "in choosing the cells, any more or less N than a stoichiometric face has was priced at whichever end of the semiconductor's range of chemical potentials favours it least", "the search could add or remove outer atoms, so the element that meets the contact needn't be the one that usually ends this face"], "caution": "Some of these results are doubtful; see the notes after them.", "electron_barrier_eV": 2.4, "hole_barrier_eV": 3.2, "hse06_band_gap_eV": 5.61, "interface_energy_J_per_m2": 2.34, "interface_energy_with_no_reservoir_J_per_m2": 2.81, "values_are": "means over the cells", "cells_without_a_result": 0, "barrier_standard_error_eV": 0.19, "barrier_standard_error_is": "from the 0.27 eV by which such a contact's cells usually scatter", "chemical_potentials_against_the_elements_eV": {"Al": -1.63, "N": -1.63, "Zr": -0.63, "Os": -0.63}, "cells": [{"contact_face": "(111)", "contact_strains_percent": [2.5, 2.5], "area_angstrom2": 58.5, "formula": "Al62N62Os18Zr23", "electron_barrier_eV": 2.4, "hole_barrier_eV": 3.21, "interface_energy_J_per_m2": 2.31, "rough_electron_barrier_at_the_opposite_face_eV": 1.99, "k_mesh": [4, 4, 1], "largest_force_eV_per_angstrom": 0.1, "relaxation_settled": true, "thickest_mixed_layer_angstrom": 2.1, "contact_atoms": 41, "contact_atoms_over_3.6_angstrom_from_the_semiconductors": 26, "structure_from_the_learned_potential": {"lattice_angstrom": [[-1.553, 8.069, 0.0], [-6.212, -5.38, 0.0], [-0.125, 2.096, 35.725]], "species": ["Os", "Os", "Zr", "Zr", "Zr", "Os", "Os", "Os", "Os", "Zr", "Zr", "Zr", "Zr", "Zr", "N", "N", "N", "N", "N", "N", "N", "Al", "Al", "Al", "Al", "Al", "Al", "Al", "N", "N", "N", "N", "N", "N", "N", "Al", "Al", "Al", "Al", "Al", "Al", "Al", "N", "N", "N", "N", "N", "N", "N", "Al", "Al", "Al", "Al", "Al", "Al", "Al", "N", "N", "N", "N", "N", "N", "N", "Al", "Al", "Al", "Al", "Al", "Al", "Al", "N", "N", "N", "N", "N", "N", "N", "Al", "Al", "Al", "Al", "Al", "Al", "Al", "N", "N", "N", "N", "N", "N", "N", "Al", "Al", "Al", "Al", "Al", "Al", "Al", "N", "N", "N", "N", "N", "N", "N", "Al", "Al", "Al", "Al", "Al", "Al", "Al", "N", "N", "N", "N", "N", "N", "N", "Al", "Al", "Al", "Al", "Al", "Al", "Al", "N", "N", "N", "N", "N", "N", "Al", "Al", "Al", "Al", "Al", "Zr", "Zr", "Zr", "Al", "Os", "Os", "Os", "Zr", "Zr", "Zr", "Os", "Os", "Os", "Zr", "Zr", "Zr", "Os", "Os", "Os", "Zr", "Zr", "Zr", "Os", "Os", "Os", "Zr", "Zr", "Zr"], "cartesian_positions_angstrom": [[-4.662, -2.697, -15.613], [-1.555, 6.271, -15.588], [-5.177, -0.037, -14.749], [-3.652, 4.5, -14.747], [-0.484, 0.899, -14.746], [-3.095, 1.813, -13.831], [-0.933, 3.684, -13.781], [-5.84, 2.718, -13.772], [-2.546, -1.044, -13.767], [-4.661, -2.694, -12.739], [-1.549, 6.267, -12.74], [-4.678, 0.827, -11.931], [-1.497, 0.889, -11.929], [-3.155, 3.629, -11.921], [-4.66, -2.692, -10.381], [-6.155, 0.081, -10.348], [-0.104, 0.004, -10.343], [-3.062, 5.284, -10.341], [-4.607, 2.648, -10.301], [-3.096, 0.062, -10.3], [-1.614, 2.665, -10.302], [-6.271, 1.87, -9.695], [-1.454, 4.492, -9.691], [-1.592, -0.992, -9.689], [-6.194, -3.558, -9.677], [-4.642, -0.933, -9.673], [-4.698, 4.483, -9.673], [-3.104, 1.791, -9.511], [-6.211, -3.582, -7.805], [-6.223, 1.815, -7.811], [-1.526, 4.48, -7.808], [-4.655, -0.902, -7.804], [-1.568, -0.92, -7.807], [-4.665, 4.48, -7.803], [-3.106, 1.792, -7.688], [-6.204, 0.016, -7.18], [-0.018, -0.003, -7.18], [-3.096, 5.363, -7.179], [-4.66, -2.691, -7.162], [-1.537, 2.7, -7.144], [-4.678, 2.696, -7.145], [-3.104, -0.021, -7.144], [-4.659, -2.691, -5.288], [-6.208, 0.005, -5.296], [-3.106, -0.01, -5.273], [-4.667, 2.693, -5.274], [-0.007, -0.001, -5.297], [-1.545, 2.693, -5.274], [-3.103, 5.372, -5.296], [-6.211, -3.59, -4.667], [-1.548, 4.486, -4.669], [-4.662, -0.898, -4.667], [-6.218, 1.795, -4.669], [-1.552, -0.903, -4.669], [-3.106, 1.792, -4.672], [-4.658, 4.484, -4.667], [-6.212, -3.586, -2.781], [-1.553, 4.483, -2.781], [-4.659, -0.897, -2.781], [-6.212, 1.793, -2.781], [-1.553, -0.897, -2.781], [-3.106, 1.793, -2.781], [-4.659, 4.483, -2.781], [-4.659, -2.69, -2.193], [-6.212, 0.0, -2.193], [-3.106, 0.0, -2.193], [-4.659, 2.69, -2.193], [0.0, 0.0, -2.193], [-1.553, 2.69, -2.193], [-3.106, 5.38, -2.193], [-4.659, -2.69, -0.294], [-6.212, 0.0, -0.294], [-3.106, 0.0, -0.294], [-4.659, 2.69, -0.294], [0.0, 0.0, -0.294], [-1.553, 2.69, -0.294], [-3.106, 5.38, -0.294], [-6.212, -3.586, 0.294], [-1.553, 4.483, 0.294], [-4.659, -0.897, 0.294], [-6.212, 1.793, 0.294], [-1.553, -0.897, 0.294], [-3.106, 1.793, 0.294], [-4.659, 4.483, 0.294], [-6.212, -3.586, 2.193], [-1.553, 4.483, 2.193], [-4.659, -0.897, 2.193], [-6.212, 1.793, 2.193], [-1.553, -0.897, 2.193], [-3.106, 1.793, 2.193], [-4.659, 4.483, 2.193], [-4.659, -2.69, 2.781], [-6.212, 0.0, 2.781], [-3.106, 0.0, 2.781], [-4.659, 2.69, 2.781], [0.0, 0.0, 2.781], [-1.553, 2.69, 2.781], [-3.106, 5.38, 2.781], [-4.667, -2.687, 4.682], [-6.212, 0.004, 4.678], [-3.101, -0.001, 4.694], [-4.662, 2.684, 4.704], [-0.004, 0.003, 4.693], [-1.547, 2.683, 4.699], [-3.1, 5.386, 4.689], [-6.203, -3.594, 5.274], [-1.543, 4.484, 5.247], [-4.665, -0.892, 5.252], [-6.23, 1.787, 5.272], [-1.549, -0.892, 5.28], [-3.101, 1.788, 5.26], [-4.663, 4.494, 5.238], [-4.662, 4.507, 7.129], [-4.671, -0.886, 7.147], [-1.531, 4.476, 7.152], [-3.101, 1.79, 7.2], [-6.246, 1.784, 7.193], [-1.55, -0.892, 7.216], [-6.186, -3.6, 7.225], [-4.684, 2.713, 7.657], [-3.091, 5.351, 7.704], [-1.546, 2.699, 7.713], [-3.138, -0.024, 7.754], [-4.626, -2.648, 7.754], [-6.201, -0.014, 7.786], [-0.009, -0.008, 7.835], [-4.72, 2.757, 9.519], [-3.088, 5.267, 9.586], [-3.173, -0.065, 9.651], [-4.634, -2.627, 9.656], [-6.216, 0.008, 9.683], [-0.059, 0.04, 9.853], [-6.338, -3.261, 10.068], [-4.703, 4.491, 10.27], [-1.715, -1.071, 10.27], [-6.098, 1.768, 10.302], [-1.508, 4.525, 10.383], [-3.052, 1.849, 10.36], [-4.73, -0.943, 11.081], [-0.117, 0.261, 12.107], [-3.247, 3.917, 12.421], [-0.746, 2.962, 12.562], [-5.264, 2.177, 12.773], [-2.155, -1.52, 12.791], [-1.085, 5.63, 13.557], [-4.242, -3.233, 13.606], [-2.806, 1.143, 13.628], [-4.802, -0.619, 14.52], [-0.132, 0.308, 14.686], [-3.226, 3.874, 14.787], [-5.304, 2.074, 15.518], [-0.644, 3.003, 15.493], [-2.2, -1.508, 15.533], [-2.731, 1.201, 16.439], [-4.253, -3.291, 16.434], [-1.17, 5.658, 16.425], [-0.127, 0.3, 17.352], [-3.228, 3.876, 17.474], [-4.792, -0.607, 17.348], [-5.35, 2.047, 18.258], [-0.591, 2.965, 18.249], [-2.21, -1.441, 18.258], [-2.714, 1.218, 19.231], [-4.244, -3.304, 19.233], [-1.184, 5.663, 19.234]]}, "structure_relaxed_in_r2scan": {"lattice_angstrom": [[-1.553, 8.069, 0.0], [-6.212, -5.38, 0.0], [-0.105, 2.039, 35.745]], "species": ["Os", "Os", "Zr", "Zr", "Zr", "Os", "Os", "Os", "Os", "Zr", "Zr", "Zr", "Zr", "Zr", "N", "N", "N", "N", "N", "N", "N", "Al", "Al", "Al", "Al", "Al", "Al", "Al", "N", "N", "N", "N", "N", "N", "N", "Al", "Al", "Al", "Al", "Al", "Al", "Al", "N", "N", "N", "N", "N", "N", "N", "Al", "Al", "Al", "Al", "Al", "Al", "Al", "N", "N", "N", "N", "N", "N", "N", "Al", "Al", "Al", "Al", "Al", "Al", "Al", "N", "N", "N", "N", "N", "N", "N", "Al", "Al", "Al", "Al", "Al", "Al", "Al", "N", "N", "N", "N", "N", "N", "N", "Al", "Al", "Al", "Al", "Al", "Al", "Al", "N", "N", "N", "N", "N", "N", "N", "Al", "Al", "Al", "Al", "Al", "Al", "Al", "N", "N", "N", "N", "N", "N", "N", "Al", "Al", "Al", "Al", "Al", "Al", "Al", "N", "N", "N", "N", "N", "N", "Al", "Al", "Al", "Al", "Al", "Zr", "Zr", "Zr", "Al", "Os", "Os", "Os", "Zr", "Zr", "Zr", "Os", "Os", "Os", "Zr", "Zr", "Zr", "Os", "Os", "Os", "Zr", "Zr", "Zr", "Os", "Os", "Os", "Zr", "Zr", "Zr"], "cartesian_positions_angstrom": [[-4.679, -2.701, -15.64], [-1.566, 6.27, -15.603], [-5.166, -0.03, -14.768], [-3.639, 4.484, -14.753], [-0.552, 0.904, -14.777], [-3.198, 1.842, -13.758], [-0.917, 3.67, -13.792], [-5.852, 2.719, -13.844], [-2.545, -1.06, -13.753], [-4.662, -2.722, -12.765], [-1.521, 6.252, -12.778], [-4.554, 0.591, -11.974], [-1.387, 1.004, -11.989], [-3.256, 3.601, -11.929], [-4.661, -2.69, -10.326], [-6.151, 0.063, -10.3], [-0.089, 0.019, -10.324], [-3.069, 5.293, -10.295], [-4.596, 2.68, -10.254], [-3.124, 0.05, -10.23], [-1.605, 2.645, -10.247], [-6.244, 1.859, -9.733], [-1.469, 4.487, -9.704], [-1.588, -0.971, -9.715], [-6.188, -3.561, -9.651], [-4.66, -0.942, -9.625], [-4.692, 4.501, -9.648], [-3.11, 1.787, -9.512], [-6.208, -3.585, -7.762], [-6.22, 1.816, -7.799], [-1.528, 4.477, -7.785], [-4.658, -0.906, -7.745], [-1.565, -0.915, -7.791], [-4.665, 4.487, -7.757], [-3.107, 1.792, -7.664], [-6.21, 0.021, -7.191], [-0.014, -0.009, -7.195], [-3.09, 5.369, -7.193], [-4.66, -2.694, -7.15], [-1.539, 2.701, -7.155], [-4.679, 2.696, -7.158], [-3.099, -0.02, -7.153], [-4.66, -2.692, -5.262], [-6.209, 0.009, -5.284], [-3.104, -0.01, -5.261], [-4.668, 2.693, -5.264], [-0.007, -0.002, -5.286], [-1.545, 2.695, -5.262], [-3.101, 5.373, -5.285], [-6.212, -3.592, -4.677], [-1.547, 4.487, -4.681], [-4.662, -0.895, -4.678], [-6.218, 1.797, -4.68], [-1.552, -0.905, -4.681], [-3.106, 1.793, -4.687], [-4.655, 4.484, -4.678], [-6.212, -3.586, -2.781], [-1.553, 4.483, -2.781], [-4.659, -0.897, -2.781], [-6.212, 1.793, -2.781], [-1.553, -0.897, -2.781], [-3.106, 1.793, -2.781], [-4.659, 4.483, -2.781], [-4.659, -2.69, -2.193], [-6.212, 0.0, -2.193], [-3.106, 0.0, -2.193], [-4.659, 2.69, -2.193], [0.0, 0.0, -2.193], [-1.553, 2.69, -2.193], [-3.106, 5.38, -2.193], [-4.659, -2.69, -0.294], [-6.212, 0.0, -0.294], [-3.106, 0.0, -0.294], [-4.659, 2.69, -0.294], [0.0, 0.0, -0.294], [-1.553, 2.69, -0.294], [-3.106, 5.38, -0.294], [-6.212, -3.586, 0.294], [-1.553, 4.483, 0.294], [-4.659, -0.897, 0.294], [-6.212, 1.793, 0.294], [-1.553, -0.897, 0.294], [-3.106, 1.793, 0.294], [-4.659, 4.483, 0.294], [-6.212, -3.586, 2.193], [-1.553, 4.483, 2.193], [-4.659, -0.897, 2.193], [-6.212, 1.793, 2.193], [-1.553, -0.897, 2.193], [-3.106, 1.793, 2.193], [-4.659, 4.483, 2.193], [-4.659, -2.69, 2.781], [-6.212, 0.0, 2.781], [-3.106, 0.0, 2.781], [-4.659, 2.69, 2.781], [0.0, 0.0, 2.781], [-1.553, 2.69, 2.781], [-3.106, 5.38, 2.781], [-4.665, -2.688, 4.67], [-6.215, 0.006, 4.67], [-3.103, -0.005, 4.683], [-4.663, 2.685, 4.69], [-0.005, -0.0, 4.68], [-1.546, 2.683, 4.682], [-3.098, 5.386, 4.681], [-6.201, -3.595, 5.279], [-1.544, 4.482, 5.264], [-4.668, -0.892, 5.264], [-6.23, 1.788, 5.285], [-1.55, -0.893, 5.296], [-3.101, 1.787, 5.264], [-4.661, 4.495, 5.25], [-4.662, 4.507, 7.128], [-4.678, -0.883, 7.145], [-1.53, 4.47, 7.155], [-3.104, 1.788, 7.171], [-6.248, 1.789, 7.19], [-1.555, -0.899, 7.218], [-6.179, -3.601, 7.19], [-4.68, 2.712, 7.674], [-3.089, 5.34, 7.74], [-1.534, 2.683, 7.727], [-3.146, -0.017, 7.774], [-4.633, -2.647, 7.778], [-6.207, -0.009, 7.824], [-0.015, 0.002, 7.852], [-4.705, 2.775, 9.521], [-3.096, 5.251, 9.61], [-3.169, -0.038, 9.653], [-4.662, -2.614, 9.662], [-6.244, 0.045, 9.702], [-0.081, 0.069, 9.851], [-6.346, -3.238, 10.107], [-4.746, 4.51, 10.298], [-1.751, -1.077, 10.301], [-6.102, 1.799, 10.32], [-1.514, 4.661, 10.516], [-3.07, 1.846, 10.374], [-4.75, -0.907, 11.173], [-0.143, 0.247, 12.097], [-3.3, 3.885, 12.453], [-0.803, 2.966, 12.501], [-5.312, 2.115, 12.748], [-2.171, -1.53, 12.771], [-1.125, 5.612, 13.602], [-4.266, -3.28, 13.586], [-2.831, 1.114, 13.619], [-4.826, -0.667, 14.499], [-0.151, 0.256, 14.681], [-3.251, 3.837, 14.805], [-5.325, 2.039, 15.532], [-0.658, 2.942, 15.492], [-2.228, -1.545, 15.543], [-2.736, 1.156, 16.423], [-4.278, -3.346, 16.409], [-1.184, 5.621, 16.418], [-0.137, 0.253, 17.384], [-3.236, 3.828, 17.515], [-4.808, -0.657, 17.338], [-5.328, 2.013, 18.271], [-0.631, 2.926, 18.262], [-2.213, -1.521, 18.27], [-2.715, 1.126, 19.241], [-4.27, -3.342, 19.239], [-1.162, 5.626, 19.244]]}}, {"contact_face": "(111)", "contact_strains_percent": [0.7, 0.7], "area_angstrom2": 75.2, "formula": "Al79N80Os24Zr29", "electron_barrier_eV": 2.41, "hole_barrier_eV": 3.2, "interface_energy_J_per_m2": 2.37, "rough_electron_barrier_at_the_opposite_face_eV": 3.02, "k_mesh": [4, 4, 1], "largest_force_eV_per_angstrom": 0.143, "relaxation_settled": true, "thickest_mixed_layer_angstrom": 0.0, "contact_atoms": 53, "contact_atoms_over_3.6_angstrom_from_the_semiconductors": 34, "structure_from_the_learned_potential": {"lattice_angstrom": [[9.318, 0.0, 0.0], [-4.659, 8.069, 0.0], [-3.857, 3.511, 35.602]], "species": ["Os", "Os", "Os", "Os", "Zr", "Zr", "Zr", "Zr", "Os", "Os", "Os", "Os", "Zr", "Zr", "Zr", "Zr", "Zr", "N", "N", "N", "N", "N", "N", "N", "N", "N", "Al", "Al", "Al", "Al", "Al", "Al", "Al", "Al", "Al", "N", "N", "N", "N", "N", "N", "N", "N", "N", "Al", "Al", "Al", "Al", "Al", "Al", "Al", "Al", "Al", "N", "N", "N", "N", "N", "N", "N", "N", "N", "Al", "Al", "Al", "Al", "Al", "Al", "Al", "Al", "Al", "N", "N", "N", "N", "N", "N", "N", "N", "N", "Al", "Al", "Al", "Al", "Al", "Al", "Al", "Al", "Al", "N", "N", "N", "N", "N", "N", "N", "N", "N", "Al", "Al", "Al", "Al", "Al", "Al", "Al", "Al", "Al", "N", "N", "N", "N", "N", "N", "N", "N", "N", "Al", "Al", "Al", "Al", "Al", "Al", "Al", "Al", "Al", "N", "N", "N", "N", "N", "N", "N", "N", "N", "Al", "Al", "Al", "Al", "Al", "Al", "Al", "Al", "Al", "N", "N", "N", "N", "N", "N", "N", "N", "N", "Al", "Al", "Al", "Al", "Al", "Al", "Al", "Al", "Al", "N", "Al", "N", "N", "N", "N", "N", "N", "N", "Al", "Al", "Al", "Al", "Al", "Al", "Zr", "Zr", "Zr", "Zr", "Os", "Os", "Os", "Os", "Zr", "Zr", "Zr", "Zr", "Os", "Os", "Os", "Os", "Zr", "Zr", "Zr", "Zr", "Os", "Os", "Os", "Os", "Zr", "Zr", "Zr", "Zr", "Os", "Os", "Os", "Os", "Zr", "Zr", "Zr", "Zr"], "cartesian_positions_angstrom": [[4.636, 3.255, -15.392], [-2.318, 7.356, -15.374], [2.272, 7.356, -15.39], [-0.026, 3.275, -15.326], [4.634, 5.954, -14.477], [-0.018, 5.944, -14.489], [7.049, 1.984, -14.315], [2.225, 1.979, -14.339], [4.639, 0.631, -13.715], [2.315, 4.669, -13.577], [-2.369, 4.68, -13.562], [-0.034, 0.31, -13.522], [4.622, 3.116, -12.544], [-1.953, 7.403, -12.468], [1.93, 7.394, -12.469], [0.005, 3.772, -12.022], [4.66, 6.287, -11.562], [0.001, 5.293, -10.377], [4.655, 2.719, -10.362], [1.475, 2.745, -10.352], [-1.477, 2.744, -10.35], [-1.593, 8.014, -10.329], [1.59, 8.013, -10.331], [3.196, 5.447, -10.182], [6.12, 5.448, -10.177], [4.66, 7.963, -10.148], [3.058, 1.794, -9.822], [6.256, 1.796, -9.828], [-0.002, 7.141, -9.755], [-0.002, 1.756, -9.714], [1.612, 4.499, -9.683], [-1.612, 4.499, -9.685], [4.658, 4.408, -9.526], [3.058, 7.213, -9.485], [-3.058, 7.212, -9.481], [3.102, 1.789, -7.869], [6.215, 1.79, -7.872], [0.0, 7.164, -7.838], [0.001, 1.78, -7.798], [1.565, 4.494, -7.791], [-1.564, 4.494, -7.791], [4.659, 4.463, -7.692], [3.093, 7.179, -7.659], [-3.094, 7.179, -7.656], [1.555, 2.684, -7.213], [7.762, 2.684, -7.215], [4.658, 2.648, -7.19], [-0.0, 5.379, -7.193], [6.182, 0.02, -7.171], [3.135, 0.019, -7.169], [3.096, 5.37, -7.12], [-3.096, 5.369, -7.12], [-0.001, 0.022, -7.118], [-0.0, 0.007, -5.246], [-1.558, 2.687, -5.305], [-3.102, 5.373, -5.249], [3.119, 0.008, -5.28], [1.557, 2.687, -5.304], [0.0, 5.381, -5.294], [6.198, 0.007, -5.281], [4.659, 2.674, -5.293], [3.102, 5.373, -5.249], [3.099, 7.176, -4.675], [6.212, 1.794, -4.677], [4.658, 4.471, -4.674], [-3.1, 7.176, -4.675], [-0.001, 1.802, -4.68], [-1.548, 4.476, -4.678], [-0.0, 7.171, -4.673], [3.105, 1.795, -4.676], [1.547, 4.476, -4.678], [3.106, 7.173, -2.781], [6.212, 1.793, -2.781], [4.659, 4.483, -2.781], [-3.106, 7.173, -2.781], [0.0, 1.793, -2.781], [-1.553, 4.483, -2.781], [0.0, 7.173, -2.781], [3.106, 1.793, -2.781], [1.553, 4.483, -2.781], [0.0, 0.0, -2.193], [-1.553, 2.69, -2.193], [-3.106, 5.38, -2.193], [3.106, 0.0, -2.193], [1.553, 2.69, -2.193], [0.0, 5.38, -2.193], [6.212, 0.0, -2.193], [4.659, 2.69, -2.193], [3.106, 5.38, -2.193], [0.0, 0.0, -0.294], [-1.553, 2.69, -0.294], [-3.106, 5.38, -0.294], [3.106, 0.0, -0.294], [1.553, 2.69, -0.294], [0.0, 5.38, -0.294], [6.212, 0.0, -0.294], [4.659, 2.69, -0.294], [3.106, 5.38, -0.294], [3.106, 7.173, 0.294], [6.212, 1.793, 0.294], [4.659, 4.483, 0.294], [-3.106, 7.173, 0.294], [0.0, 1.793, 0.294], [-1.553, 4.483, 0.294], [0.0, 7.173, 0.294], [3.106, 1.793, 0.294], [1.553, 4.483, 0.294], [3.106, 7.173, 2.193], [6.212, 1.793, 2.193], [4.659, 4.483, 2.193], [-3.106, 7.173, 2.193], [0.0, 1.793, 2.193], [-1.553, 4.483, 2.193], [0.0, 7.173, 2.193], [3.106, 1.793, 2.193], [1.553, 4.483, 2.193], [0.0, 0.0, 2.781], [-1.553, 2.69, 2.781], [-3.106, 5.38, 2.781], [3.106, 0.0, 2.781], [1.553, 2.69, 2.781], [0.0, 5.38, 2.781], [6.212, 0.0, 2.781], [4.659, 2.69, 2.781], [3.106, 5.38, 2.781], [-0.011, 0.019, 4.674], [-1.553, 2.696, 4.707], [-3.091, 5.367, 4.672], [3.105, 0.0, 4.826], [1.544, 2.681, 4.708], [-0.015, 5.367, 4.672], [6.222, 0.018, 4.674], [4.668, 2.681, 4.708], [3.106, 5.386, 4.69], [3.106, 7.195, 5.256], [6.236, 1.793, 5.304], [4.674, 4.49, 5.231], [-3.181, 7.135, 5.218], [-0.025, 1.793, 5.305], [-1.553, 4.475, 5.32], [0.074, 7.135, 5.218], [3.106, 1.846, 5.233], [1.537, 4.49, 5.232], [4.685, 4.5, 7.109], [1.528, 4.499, 7.11], [-3.156, 7.152, 7.123], [3.106, 7.209, 7.141], [0.05, 7.151, 7.123], [3.107, 1.796, 7.275], [-0.024, 1.794, 7.24], [6.238, 1.794, 7.239], [-1.553, 4.489, 7.265], [3.106, 5.394, 7.599], [-1.553, 7.993, 7.175], [1.486, 2.761, 7.716], [4.727, 2.762, 7.715], [0.022, 5.409, 7.816], [6.189, 5.41, 7.815], [4.658, 8.047, 7.823], [1.554, 8.047, 7.822], [-1.552, 2.7, 7.923], [3.105, 5.364, 9.424], [3.108, 1.432, 9.39], [1.649, 2.68, 9.616], [4.565, 2.68, 9.614], [0.083, 5.406, 9.689], [6.128, 5.407, 9.687], [1.555, 8.008, 9.701], [4.657, 8.007, 9.702], [-1.553, 2.71, 9.938], [1.657, 4.522, 10.215], [4.554, 4.521, 10.216], [3.105, 7.056, 10.226], [-1.554, 4.783, 10.307], [5.989, 1.665, 10.358], [0.228, 1.662, 10.36], [-3.452, 7.0, 11.342], [0.342, 7.007, 11.34], [3.107, 2.502, 11.913], [-1.55, 2.761, 12.161], [3.11, 5.397, 12.541], [-1.551, 5.45, 12.839], [0.765, 1.425, 12.891], [5.451, 1.428, 12.89], [7.766, -0.019, 13.517], [0.799, 4.185, 13.586], [5.417, 4.182, 13.582], [3.108, 0.029, 13.752], [0.782, 6.809, 14.564], [-3.886, 6.805, 14.563], [3.106, 2.764, 14.616], [-1.553, 2.765, 14.767], [-1.555, 5.457, 15.589], [0.758, 1.415, 15.591], [3.111, 5.477, 15.427], [5.457, 1.422, 15.59], [0.793, 4.131, 16.47], [3.104, 0.074, 16.502], [5.42, 4.126, 16.485], [7.766, 0.056, 16.467], [-3.906, 6.776, 17.423], [-1.56, 2.773, 17.456], [0.805, 6.8, 17.426], [3.116, 2.801, 17.429], [-1.57, 5.468, 18.382], [0.777, 1.408, 18.35], [3.122, 5.468, 18.367], [5.436, 1.423, 18.36], [7.78, 0.053, 19.35], [5.429, 4.119, 19.389], [3.097, 0.06, 19.33], [0.787, 4.147, 19.264]]}, "structure_relaxed_in_r2scan": {"lattice_angstrom": [[9.318, 0.0, 0.0], [-4.659, 8.069, 0.0], [-3.856, 3.484, 35.585]], "species": ["Os", "Os", "Os", "Os", "Zr", "Zr", "Zr", "Zr", "Os", "Os", "Os", "Os", "Zr", "Zr", "Zr", "Zr", "Zr", "N", "N", "N", "N", "N", "N", "N", "N", "N", "Al", "Al", "Al", "Al", "Al", "Al", "Al", "Al", "Al", "N", "N", "N", "N", "N", "N", "N", "N", "N", "Al", "Al", "Al", "Al", "Al", "Al", "Al", "Al", "Al", "N", "N", "N", "N", "N", "N", "N", "N", "N", "Al", "Al", "Al", "Al", "Al", "Al", "Al", "Al", "Al", "N", "N", "N", "N", "N", "N", "N", "N", "N", "Al", "Al", "Al", "Al", "Al", "Al", "Al", "Al", "Al", "N", "N", "N", "N", "N", "N", "N", "N", "N", "Al", "Al", "Al", "Al", "Al", "Al", "Al", "Al", "Al", "N", "N", "N", "N", "N", "N", "N", "N", "N", "Al", "Al", "Al", "Al", "Al", "Al", "Al", "Al", "Al", "N", "N", "N", "N", "N", "N", "N", "N", "N", "Al", "Al", "Al", "Al", "Al", "Al", "Al", "Al", "Al", "N", "N", "N", "N", "N", "N", "N", "N", "N", "Al", "Al", "Al", "Al", "Al", "Al", "Al", "Al", "Al", "N", "Al", "N", "N", "N", "N", "N", "N", "N", "Al", "Al", "Al", "Al", "Al", "Al", "Zr", "Zr", "Zr", "Zr", "Os", "Os", "Os", "Os", "Zr", "Zr", "Zr", "Zr", "Os", "Os", "Os", "Os", "Zr", "Zr", "Zr", "Zr", "Os", "Os", "Os", "Os", "Zr", "Zr", "Zr", "Zr", "Os", "Os", "Os", "Os", "Zr", "Zr", "Zr", "Zr"], "cartesian_positions_angstrom": [[4.659, 3.311, -15.356], [-2.304, 7.398, -15.345], [2.289, 7.404, -15.353], [-0.005, 3.337, -15.279], [4.654, 6.02, -14.426], [0.003, 6.001, -14.413], [7.056, 2.027, -14.322], [2.236, 2.03, -14.292], [4.65, 0.685, -13.656], [2.362, 4.744, -13.548], [-2.335, 4.728, -13.553], [-0.009, 0.443, -13.518], [4.674, 3.169, -12.504], [-1.975, 7.474, -12.42], [1.998, 7.499, -12.435], [-0.12, 3.697, -12.116], [4.661, 6.278, -11.51], [-0.012, 5.307, -10.33], [4.664, 2.727, -10.331], [1.493, 2.726, -10.305], [-1.479, 2.74, -10.325], [-1.589, 8.023, -10.296], [1.59, 8.024, -10.302], [3.184, 5.448, -10.162], [6.124, 5.451, -10.144], [4.656, 7.974, -10.123], [3.064, 1.801, -9.824], [6.26, 1.802, -9.828], [0.0, 7.129, -9.766], [0.008, 1.771, -9.708], [1.578, 4.49, -9.713], [-1.592, 4.503, -9.683], [4.654, 4.407, -9.507], [3.053, 7.217, -9.473], [-3.056, 7.221, -9.469], [3.108, 1.788, -7.838], [6.215, 1.792, -7.844], [0.001, 7.167, -7.816], [-0.001, 1.781, -7.771], [1.564, 4.493, -7.78], [-1.567, 4.49, -7.768], [4.657, 4.466, -7.666], [3.094, 7.178, -7.638], [-3.094, 7.181, -7.634], [1.559, 2.687, -7.224], [7.761, 2.683, -7.214], [4.66, 2.647, -7.187], [0.001, 5.379, -7.204], [6.18, 0.022, -7.173], [3.139, 0.021, -7.171], [3.088, 5.367, -7.126], [-3.094, 5.37, -7.123], [-0.001, 0.024, -7.12], [-0.0, 0.008, -5.235], [-1.559, 2.687, -5.289], [-3.102, 5.374, -5.24], [3.117, 0.006, -5.268], [1.559, 2.687, -5.294], [-0.0, 5.383, -5.286], [6.201, 0.006, -5.27], [4.66, 2.678, -5.278], [3.1, 5.374, -5.24], [3.1, 7.176, -4.682], [6.211, 1.794, -4.682], [4.658, 4.474, -4.681], [-3.101, 7.176, -4.682], [0.001, 1.804, -4.688], [-1.546, 4.477, -4.686], [0.0, 7.172, -4.68], [3.106, 1.794, -4.684], [1.546, 4.476, -4.686], [3.106, 7.173, -2.781], [6.212, 1.793, -2.781], [4.659, 4.483, -2.781], [-3.106, 7.173, -2.781], [0.0, 1.793, -2.781], [-1.553, 4.483, -2.781], [0.0, 7.173, -2.781], [3.106, 1.793, -2.781], [1.553, 4.483, -2.781], [0.0, 0.0, -2.193], [-1.553, 2.69, -2.193], [-3.106, 5.38, -2.193], [3.106, 0.0, -2.193], [1.553, 2.69, -2.193], [0.0, 5.38, -2.193], [6.212, 0.0, -2.193], [4.659, 2.69, -2.193], [3.106, 5.38, -2.193], [0.0, 0.0, -0.294], [-1.553, 2.69, -0.294], [-3.106, 5.38, -0.294], [3.106, 0.0, -0.294], [1.553, 2.69, -0.294], [0.0, 5.38, -0.294], [6.212, 0.0, -0.294], [4.659, 2.69, -0.294], [3.106, 5.38, -0.294], [3.106, 7.173, 0.294], [6.212, 1.793, 0.294], [4.659, 4.483, 0.294], [-3.106, 7.173, 0.294], [0.0, 1.793, 0.294], [-1.553, 4.483, 0.294], [0.0, 7.173, 0.294], [3.106, 1.793, 0.294], [1.553, 4.483, 0.294], [3.106, 7.173, 2.193], [6.212, 1.793, 2.193], [4.659, 4.483, 2.193], [-3.106, 7.173, 2.193], [0.0, 1.793, 2.193], [-1.553, 4.483, 2.193], [0.0, 7.173, 2.193], [3.106, 1.793, 2.193], [1.553, 4.483, 2.193], [0.0, 0.0, 2.781], [-1.553, 2.69, 2.781], [-3.106, 5.38, 2.781], [3.106, 0.0, 2.781], [1.553, 2.69, 2.781], [0.0, 5.38, 2.781], [6.212, 0.0, 2.781], [4.659, 2.69, 2.781], [3.106, 5.38, 2.781], [-0.001, 0.012, 4.674], [-1.554, 2.694, 4.701], [-3.091, 5.374, 4.672], [3.106, -0.002, 4.699], [1.545, 2.68, 4.689], [-0.015, 5.375, 4.672], [6.213, 0.012, 4.674], [4.668, 2.68, 4.689], [3.105, 5.384, 4.683], [3.106, 7.195, 5.263], [6.228, 1.791, 5.309], [4.676, 4.484, 5.24], [-3.125, 7.162, 5.247], [-0.017, 1.792, 5.308], [-1.552, 4.478, 5.323], [0.02, 7.162, 5.25], [3.106, 1.798, 5.25], [1.535, 4.484, 5.241], [4.68, 4.486, 7.115], [1.53, 4.486, 7.117], [-3.124, 7.159, 7.135], [3.105, 7.21, 7.142], [0.02, 7.158, 7.139], [3.106, 1.801, 7.187], [-0.021, 1.791, 7.237], [6.234, 1.792, 7.239], [-1.554, 4.488, 7.258], [3.105, 5.392, 7.612], [-1.553, 7.991, 7.593], [1.522, 2.731, 7.724], [4.689, 2.731, 7.723], [0.025, 5.404, 7.823], [6.184, 5.406, 7.819], [4.67, 8.04, 7.831], [1.544, 8.042, 7.835], [-1.552, 2.699, 7.923], [3.103, 5.364, 9.421], [3.106, 1.423, 9.554], [1.655, 2.663, 9.638], [4.555, 2.665, 9.638], [0.083, 5.407, 9.699], [6.124, 5.408, 9.69], [1.555, 8.007, 9.719], [4.662, 8.002, 9.712], [-1.554, 2.709, 9.939], [1.65, 4.514, 10.212], [4.56, 4.518, 10.208], [3.109, 7.057, 10.228], [-1.559, 4.807, 10.319], [5.995, 1.668, 10.367], [0.219, 1.658, 10.369], [-3.522, 6.969, 11.384], [0.422, 6.971, 11.384], [3.112, 2.651, 11.969], [-1.548, 2.78, 12.14], [3.113, 5.43, 12.554], [-1.542, 5.467, 12.841], [0.763, 1.465, 12.878], [5.46, 1.463, 12.88], [7.774, 0.011, 13.546], [0.794, 4.218, 13.619], [5.44, 4.218, 13.616], [3.115, 0.071, 13.701], [0.785, 6.846, 14.584], [-3.873, 6.843, 14.587], [3.116, 2.785, 14.637], [-1.54, 2.798, 14.753], [-1.549, 5.489, 15.609], [0.772, 1.444, 15.588], [3.121, 5.499, 15.502], [5.462, 1.451, 15.587], [0.802, 4.152, 16.483], [3.117, 0.108, 16.512], [5.435, 4.149, 16.5], [7.78, 0.095, 16.487], [-3.879, 6.823, 17.447], [-1.543, 2.796, 17.48], [0.806, 6.83, 17.43], [3.125, 2.808, 17.456], [-1.549, 5.493, 18.395], [0.8, 1.443, 18.371], [3.141, 5.486, 18.369], [5.449, 1.446, 18.372], [7.785, 0.086, 19.34], [5.457, 4.141, 19.369], [3.129, 0.084, 19.353], [0.792, 4.162, 19.299]]}}], "notes_on_the_results": {"notes": ["in 1 of its 2 cells the two crystals have mixed, so the interface isn't abrupt: the barrier there is that of the mixed layer found, and not of the contact's own crystal and face, and the interface energy includes the heat of that reaction, as far as this thin cell and short search let it go", "the search could add or remove atoms at the chemical potentials given, as if from a reservoir, and the interface energy includes what that gained; had the two crystals been their only source, with pure elements left over, the same cells would give 2.81 J/m², or less if those elements reacted in turn"]}, "run_times": ["structure search with the learned potential PET-MAD, 2 runs (165 to 212 atoms): 542 to 643 s each on 16 vCPUs (Intel Xeon).", "r²SCAN relaxation in our DFT code, 2 runs (165 to 212 atoms): 338 to 357 s each on 16 vCPUs (Intel Xeon).", "r²SCAN single point in our DFT code (165 atoms): 606 s on 16 vCPUs (Intel Xeon).", "r²SCAN single point in our DFT code (212 atoms): 280 s on 16 vCPUs (Intel Xeon)."]}